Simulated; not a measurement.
{"formula": "Ca6ZrS8", "space_group": "Fm-3m", "property": "phonon spectrum", "method": {"name": "harmonic phonons by finite displacements in r²SCAN", "program": "The DFT code for the forces and phonopy 4.13 for the interpolation, with our own scripts for the force constants and sums", "known_error": "In our tests of r²SCAN on insulators without moments, the highest optical frequency at Γ, without any longitudinal shift, was typically 1.3% from the measured one (91 crystals) and the entropy at 298 K 1.2% (62), with nine in ten within about 6 and 4%, but one soft polar mode was 30% too low."}, "notes": ["The force constants are from frozen waves at 3 distinct wavevectors, on a superlattice that is at least 15 Å across.", "The LO–TO splitting is from Born charges and ε∞ found by perturbation theory with r²SCAN.", "The optical frequencies at Γ are without the shift of the longitudinal modes.", "The sums over the modes are given whether or not the crystal survives to each temperature, and leave out anharmonicity and thermal expansion.", "An instability between the calculated wavevectors could be missed, as could a weak one to a uniform strain.", "The Debye temperature is that of a Debye spectrum with the same mean frequency, and can lie far from the usual one, which rests on the sound waves.", "The dispersion's lines are in the reciprocal axes of the conventional cell, and run from Γ up to the wave that doubles the primitive cell. A point with * is interpolated, which is least sure for the lowest branches, and can make a real mode imaginary. At ζ = 0 the longitudinal modes have their shift for that direction.", "The remaining notes are on the crystal's structure and ground state.", "The gap in r²SCAN is typically 20 to 30% too narrow, by our tests."], "values": {"has_imaginary_modes": false, "highest_frequency_cm-1": 352, "optical_frequencies_at_gamma_cm-1": [108, 108, 108, 111, 111, 111, 161, 161, 161, 163, 163, 163, 173, 173, 204, 204, 204, 207, 207, 207, 214, 214, 214, 228, 228, 241, 241, 241, 245, 245, 245, 263, 263, 263, 279, 279, 279, 283, 283, 283, 287, 304], "highest_longitudinal_frequency_at_gamma_cm-1": 352, "frequencies_at_zone_boundary_cm-1": {"L": [76, 76, 113, 114, 114, 114, 119, 119, 137, 148, 160, 160, 167, 167, 173, 173, 174, 196, 196, 196, 217, 217, 217, 223, 225, 225, 230, 233, 233, 238, 238, 240, 240, 251, 254, 256, 256, 263, 273, 273, 277, 277, 301, 334, 340], "X": [77, 77, 84, 84, 114, 127, 127, 134, 134, 139, 148, 165, 165, 170, 179, 191, 191, 194, 201, 206, 209, 209, 218, 228, 229, 234, 235, 235, 236, 236, 245, 252, 252, 252, 254, 255, 255, 267, 267, 284, 286, 286, 288, 293, 312]}, "dispersion_cm-1": {"(ζ, 0, 0)": {"ζ = 0": [0, 0, 0, 108, 108, 108, 111, 111, 111, 161, 161, 161, 163, 163, 166, 173, 173, 204, 204, 204, 207, 207, 214, 214, 214, 224, 228, 228, 241, 241, 241, 245, 245, 263, 263, 263, 279, 279, 279, 280, 283, 283, 287, 304, 352], "ζ = 1/2*": [50, 50, 85, 100, 100, 118, 118, 135, 136, 149, 149, 155, 163, 163, 168, 171, 189, 200, 200, 205, 210, 210, 225, 225, 225, 226, 232, 237, 241, 242, 242, 246, 246, 251, 256, 256, 257, 262, 262, 267, 296, 296, 297, 308, 336], "ζ = 1": [77, 77, 84, 84, 114, 127, 127, 134, 134, 139, 148, 165, 165, 170, 179, 191, 191, 194, 201, 206, 209, 209, 218, 228, 229, 234, 235, 235, 236, 236, 245, 252, 252, 252, 254, 255, 255, 267, 267, 284, 286, 286, 288, 293, 312]}, "(ζ, ζ, 0)": {"ζ = 0": [0, 0, 0, 108, 108, 108, 111, 111, 111, 161, 161, 161, 163, 163, 166, 173, 173, 204, 204, 204, 207, 207, 214, 214, 214, 224, 228, 228, 241, 241, 241, 245, 245, 263, 263, 263, 279, 279, 279, 280, 283, 283, 287, 304, 352], "ζ = 1/2*": [71, 74, 102, 103, 106, 119, 126, 126, 138, 145, 150, 157, 161, 165, 173, 178, 189, 190, 201, 213, 216, 216, 219, 221, 223, 226, 229, 231, 231, 241, 243, 244, 247, 248, 256, 256, 260, 263, 264, 264, 273, 292, 312, 313, 336], "ζ = 1": [77, 77, 84, 84, 114, 127, 127, 134, 134, 139, 148, 165, 165, 170, 179, 191, 191, 194, 201, 206, 209, 209, 218, 228, 229, 234, 235, 235, 236, 236, 245, 252, 252, 252, 254, 255, 255, 267, 267, 284, 286, 286, 288, 293, 312]}, "(ζ, ζ, ζ)": {"ζ = 0": [0, 0, 0, 108, 108, 108, 111, 111, 111, 161, 161, 161, 163, 163, 166, 173, 173, 204, 204, 204, 207, 207, 214, 214, 214, 224, 228, 228, 241, 241, 241, 245, 245, 263, 263, 263, 279, 279, 279, 280, 283, 283, 287, 304, 352], "ζ = 1/4*": [49, 49, 74, 111, 111, 111, 120, 121, 121, 155, 156, 156, 166, 166, 170, 170, 173, 203, 203, 210, 210, 212, 215, 218, 222, 222, 230, 230, 237, 242, 242, 244, 244, 250, 259, 262, 262, 264, 264, 273, 286, 286, 302, 317, 348], "ζ = 1/2": [76, 76, 113, 114, 114, 114, 119, 119, 137, 148, 160, 160, 167, 167, 173, 173, 174, 196, 196, 196, 217, 217, 217, 223, 225, 225, 230, 233, 233, 238, 238, 240, 240, 251, 254, 256, 256, 263, 273, 273, 277, 277, 301, 334, 340]}}, "density_of_states": {"bin_width_cm-1": 20, "percent_of_modes": [0, 0, 1, 2, 4, 7, 6, 7, 9, 5, 10, 15, 16, 9, 3, 4, 2, 1]}, "mean_frequency_cm-1": 204, "mean_frequency_by_element_cm-1": {"Ca": 185, "Zr": 156, "S": 225}, "debye_temperature_of_the_mean_frequency_K": 392, "widest_gap_cm-1": 0, "zero_point_energy_meV_per_atom": 38.0, "vibrational_free_energy_meV_per_atom": {"50 K": 38, "100 K": 36, "200 K": 22, "298 K": -3, "600 K": -119, "1000 K": -332}, "vibrational_entropy_J_per_K_mol_atoms": {"50 K": 1.6, "100 K": 7.3, "200 K": 19.2, "298 K": 28.0, "600 K": 44.6, "1000 K": 57.2}, "isochoric_heat_capacity_J_per_K_mol_atoms": {"50 K": 4.1, "100 K": 13.0, "200 K": 20.7, "298 K": 22.9, "600 K": 24.4, "1000 K": 24.7}, "isochoric_specific_heat_at_298_K_J_per_g_K": 0.583, "mean_on_site_force_constant_N_per_m": {"Ca": 90, "Zr": 166, "S": 102}, "rms_displacement_along_one_axis_at_298_K_Å": {"Ca": 0.092, "Zr": 0.084, "S": 0.087}, "rms_displacement_along_one_axis_at_0_K_Å": {"Ca": 0.051, "Zr": 0.039, "S": 0.051}}, "structure": {"cell": {"a": 11.311}, "sites": [["Ca", "24d", 0, 0.25, 0.25], ["Zr", "4a", 0, 0, 0], ["S", "8c", 0.25, 0.25, 0.25], ["S", "24e", 0.2299, 0, 0]], "relaxed_in": "r²SCAN", "starting_structure": "a calculated one, made by putting other elements into a structure from the Materials Project or the Crystallography Open Database and relaxing it with the learned potential PET-OMat"}, "ground_state": {"method": "r²SCAN", "program": "dft", "energy_above_hull_meV_per_atom": 0, "magnetic_order": "none"}, "notes_on_the_results": {"notes": ["The zone's boundary is listed only where a wave doubles the cell. The softest mode there has 43% of its kinetic energy on Zr, 35% on S and 22% on Ca, and moves the atoms mostly across the wavevector. Zr moves furthest.", "The spectrum has no gap wider than 6 cm⁻¹."]}, "run_times": {"this_property": ["r²SCAN single point (15 atoms, 4×4×4 k-mesh): 12 s on 4 vCPUs (AMD EPYC).", "r²SCAN single point, 17 runs: from 11 s (15 atoms, 4×4×4 k-mesh) to 30 s (30 atoms, 32 k-points) on 16 vCPUs (AMD EPYC), summing to 5.6 min.", "r²SCAN DFPT permittivity and Born charges with their ground state (15 atoms, 4×4×4 k-mesh, further k-points of its own for the field's response): 27 s on 4 vCPUs (Intel Xeon Platinum 8488C).", "phonopy, phonon spectrum and thermal properties from given force constants (15 atoms): 2 s on 4 vCPUs (AMD EPYC).", "phonopy, phonon density of states from given force constants (15 atoms): 2 s on 4 vCPUs (AMD EPYC).", "phonopy, phonon dispersion from given force constants (15 atoms): 1 s on 4 vCPUs (AMD EPYC).", "Together these used 92 vCPU-minutes."]}}